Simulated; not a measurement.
{"material": "YPd₃ on AlGaAs₂(001)", "family": "metallic compounds on III–V and II–VI semiconductors", "design": {"semiconductor": "AlGaAs2", "face": "(001)", "contact": "YPd3"}, "name": "YPd₃ on AlGaAs₂(001)", "semiconductor": "AlGaAs2", "semiconductor_face": "(001)", "contact": "YPd3", "contact_structure": "relaxed from COD 1522384", "contact_space_group": "Pm-3m", "spin": "none, so any magnetic order is left out", "terminating_element": null, "segregated_element": null, "method": "Periodic cells of alternating semiconductor and contact, each with two interfaces and its own orientation of the contact, which takes the strain. The learned potential PET-MAD chose each cell's endings and arrangement. Our DFT code then relaxed all but the semiconductor's middle in r²SCAN (PAW, 480 eV). A barrier joins r²SCAN's Fermi level to the bulk's HSE06 band edges through the electrostatic potential in that middle, with spin–orbit coupling in the valence edge. It and the interface energy are means of the cell's two interfaces. The interface energy is against the bulk semiconductor and the strained contact, whose strain energy is the learned potential's, at the chemical potentials given, which are in the middle of any range that is left free, and against the pure element for any added atoms. That with no reservoir has each cell at the potentials that favour it least, of those that the two crystals allow with the difference between the two mixed elements held as given. A relaxation has settled once its forces are under 0.12 eV/Å and the next step promises under 0.03 eV, or once they are under 0.35 eV/Å and two steps have gained under 0.03 eV.", "check_against_measurements": {"summary": "This method failed its comparison with measurements on such contacts. Against 47 published barriers of cleanly laid contacts on III–V crystals, nearly all pure metals and two on an antimony-covered face, it was 0.30 eV off (root mean square), and 0.19 eV too low on average. The difference between two contacts on one crystal was 0.22 eV off, which is worse than the 0.17 eV of predicting none, though the difference between two semiconductors under one metal did beat that. These compounds, the ordered alloys and interface energies are unchecked. So these values are this method's, and aren't known to be a real contact's.", "properties": {}}, "notes": ["with one cell, the barrier is that of the arrangement found, and another search could give a different one", "arsenic's chemical potential is against its layers as r²SCAN relaxed them, which lie much further apart than in grey arsenic", "every interface is clean and at 0 K; the search lets the outer 3 to 4 Å of each crystal mix, which for a reactive metal can take up most or all of the contact, as that may be only 11 Å thick", "the search is short and can miss the lowest arrangement, and the barriers have no image lowering or band bending", "the k-mesh is shifted to leave out the zone's centre, so states at a band's very edge aren't sampled; a negative barrier means that the Fermi level lies in the band, and its size is rough", "VASP supplied the band edges' small steps from the k-mesh to the true extrema, and the spin–orbit shift", "the two mixed elements' chemical potentials differ as the energies of formation of AlAs and GaAs do, or as nearly as the contact allows", "AlGaAs₂ is an ordered crystal, which stands for the alloy with equal parts", "a parent compound's calculated gap is 0.2 to 0.4 eV too narrow, so this crystal's is probably narrower than the real alloy's"], "caution": "Some of these results are doubtful; see the notes after them.", "electron_barrier_eV": 0.86, "hole_barrier_eV": 0.88, "hse06_band_gap_eV": 1.74, "interface_energy_J_per_m2": 0.22, "interface_energy_with_no_reservoir_J_per_m2": 1.19, "values_are": "means over the cells", "cells_without_a_result": 0, "barrier_standard_error_eV": 0.14, "barrier_standard_error_is": "from the 0.14 eV by which such a contact's cells usually scatter", "chemical_potentials_against_the_elements_eV": {"Al": -0.79, "Ga": -0.45, "As": -0.45, "Y": -1.81, "Pd": -0.6}, "cells": [{"contact_face": "(100)", "contact_strains_percent": [-2.0, -2.0], "area_angstrom2": 64.5, "formula": "Al17As37Ga16Pd38Y16", "electron_barrier_eV": 0.86, "hole_barrier_eV": 0.88, "interface_energy_J_per_m2": 0.22, "rough_electron_barriers_at_the_semiconductors_upper_and_lower_faces_from_the_field_in_its_middle_eV": [0.93, 0.78], "k_mesh": [4, 4, 1], "largest_force_eV_per_angstrom": 0.061, "relaxation_settled": true, "thickest_mixed_layer_angstrom": 1.3, "contact_atoms": 54, "contact_atoms_over_3.6_angstrom_from_the_semiconductors": 30, "structure_from_the_learned_potential": {"lattice_angstrom": [[8.029, 0.0, 0.0], [0.0, 8.029, 0.0], [-0.008, -0.349, 39.583]], "species": ["Pd", "Pd", "Pd", "Pd", "Pd", "Pd", "Pd", "Pd", "As", "Al", "Pd", "Pd", "Y", "Y", "Y", "Y", "As", "As", "As", "As", "Al", "Al", "Al", "Al", "As", "As", "As", "As", "Ga", "Ga", "Ga", "Ga", "As", "As", "As", "As", "Al", "Al", "Al", "Al", "As", "As", "As", "As", "Ga", "Ga", "Ga", "Ga", "As", "As", "As", "As", "Al", "Al", "Al", "Al", "As", "As", "As", "As", "Ga", "Ga", "Ga", "Ga", "As", "As", "As", "As", "Al", "Al", "Al", "Al", "As", "As", "As", "As", "Ga", "Ga", "Ga", "Ga", "As", "As", "As", "As", "Y", "Y", "Y", "Y", "Pd", "Pd", "Pd", "Pd", "Pd", "Pd", "Pd", "Pd", "Pd", "Pd", "Pd", "Pd", "Y", "Y", "Y", "Y", "Pd", "Pd", "Pd", "Pd", "Pd", "Pd", "Pd", "Pd", "Pd", "Pd", "Pd", "Pd", "Y", "Y", "Y", "Y", "Pd", "Pd", "Pd", "Pd"], "cartesian_positions_angstrom": [[4.065, 3.983, -15.647], [7.973, 3.983, -15.639], [2.002, 6.042, -15.633], [2.001, 1.919, -15.643], [3.948, 8.0, -15.558], [0.048, 7.999, -15.558], [6.017, 2.027, -15.554], [6.017, 5.94, -15.551], [2.011, 3.977, -14.311], [6.01, 8.0, -14.31], [6.011, 3.982, -13.741], [1.995, 7.999, -13.729], [0.057, 2.046, -13.043], [0.055, 5.928, -13.047], [3.941, 2.042, -13.019], [3.94, 5.936, -13.016], [6.035, 8.028, -11.683], [2.007, 4.029, -11.412], [6.019, 4.016, -11.345], [2.038, 0.01, -11.319], [6.025, 6.072, -9.981], [6.023, 1.966, -9.977], [2.01, 2.053, -9.9], [2.009, 6.002, -9.894], [8.01, 1.992, -8.532], [4.037, 1.993, -8.529], [4.04, 6.045, -8.53], [8.008, 6.046, -8.53], [4.044, 4.02, -7.103], [8.006, 4.019, -7.105], [4.015, 8.033, -7.076], [0.002, 8.034, -7.076], [6.024, 0.001, -5.667], [6.025, 4.015, -5.664], [2.009, -0.0, -5.666], [2.01, 4.015, -5.704], [6.022, 6.022, -4.256], [6.022, 2.007, -4.256], [2.007, 6.022, -4.256], [2.007, 2.007, -4.256], [0.0, 6.022, -2.844], [0.0, 2.007, -2.844], [4.015, 6.022, -2.844], [4.015, 2.007, -2.844], [0.0, 0.0, -1.422], [0.0, 4.015, -1.422], [4.015, 0.0, -1.422], [4.015, 4.015, -1.422], [6.022, 0.0, 0.0], [6.022, 4.015, 0.0], [2.007, 0.0, 0.0], [2.007, 4.015, 0.0], [6.022, 6.022, 1.411], [6.022, 2.007, 1.411], [2.007, 6.022, 1.411], [2.007, 2.007, 1.411], [0.0, 6.022, 2.822], [0.0, 2.007, 2.822], [4.015, 6.022, 2.822], [4.015, 2.007, 2.822], [0.0, 0.0, 4.245], [0.0, 4.015, 4.245], [4.015, 0.0, 4.245], [4.015, 4.015, 4.245], [6.022, -0.003, 5.676], [6.022, 4.011, 5.676], [2.008, -0.003, 5.676], [2.008, 4.011, 5.676], [6.021, 2.004, 7.081], [6.021, 6.018, 7.08], [2.007, 6.018, 7.08], [2.007, 2.004, 7.08], [8.028, 6.001, 8.499], [8.028, 1.986, 8.5], [4.013, 6.001, 8.5], [4.013, 1.987, 8.5], [8.028, 8.006, 9.93], [8.028, 3.991, 9.931], [4.013, 8.006, 9.931], [4.013, 3.992, 9.932], [6.019, 0.125, 11.4], [2.003, 0.124, 11.4], [6.019, 4.14, 11.401], [2.004, 4.14, 11.401], [8.014, 1.667, 13.137], [8.014, 5.681, 13.144], [3.999, 1.662, 13.153], [3.999, 5.677, 13.158], [6.007, 7.634, 13.764], [1.988, 7.634, 13.764], [6.007, 3.617, 13.764], [1.989, 3.617, 13.765], [4.001, 7.649, 15.591], [4.001, 3.634, 15.592], [8.015, 3.634, 15.594], [8.016, 7.649, 15.594], [6.009, 5.638, 15.598], [1.994, 5.638, 15.599], [6.01, 1.623, 15.6], [1.994, 1.623, 15.6], [8.016, 1.629, 17.682], [8.016, 5.644, 17.681], [4.001, 1.629, 17.681], [4.001, 5.644, 17.681], [1.993, 3.638, 17.7], [1.993, 7.652, 17.704], [6.007, 3.638, 17.704], [6.007, 7.652, 17.698], [1.995, 1.629, 19.775], [1.994, 5.642, 19.775], [6.009, 1.624, 19.774], [6.009, 5.648, 19.775], [8.018, 3.637, 19.776], [8.011, 7.65, 19.776], [4.002, 3.637, 19.776], [4.007, 7.651, 19.775], [8.01, 1.619, 21.854], [8.01, 5.649, 21.856], [4.01, 1.619, 21.854], [4.01, 5.649, 21.856], [1.994, 3.636, 21.849], [1.994, 7.647, 21.833], [6.011, 3.635, 21.836], [6.008, 7.65, 21.898]]}, "structure_relaxed_in_r2scan": {"lattice_angstrom": [[8.029, 0.0, 0.0], [0.0, 8.029, 0.0], [-0.007, -0.365, 39.558]], "species": ["Pd", "Pd", "Pd", "Pd", "Pd", "Pd", "Pd", "Pd", "As", "Al", "Pd", "Pd", "Y", "Y", "Y", "Y", "As", "As", "As", "As", "Al", "Al", "Al", "Al", "As", "As", "As", "As", "Ga", "Ga", "Ga", "Ga", "As", "As", "As", "As", "Al", "Al", "Al", "Al", "As", "As", "As", "As", "Ga", "Ga", "Ga", "Ga", "As", "As", "As", "As", "Al", "Al", "Al", "Al", "As", "As", "As", "As", "Ga", "Ga", "Ga", "Ga", "As", "As", "As", "As", "Al", "Al", "Al", "Al", "As", "As", "As", "As", "Ga", "Ga", "Ga", "Ga", "As", "As", "As", "As", "Y", "Y", "Y", "Y", "Pd", "Pd", "Pd", "Pd", "Pd", "Pd", "Pd", "Pd", "Pd", "Pd", "Pd", "Pd", "Y", "Y", "Y", "Y", "Pd", "Pd", "Pd", "Pd", "Pd", "Pd", "Pd", "Pd", "Pd", "Pd", "Pd", "Pd", "Y", "Y", "Y", "Y", "Pd", "Pd", "Pd", "Pd"], "cartesian_positions_angstrom": [[4.078, 3.974, -15.641], [7.958, 3.974, -15.64], [2.003, 6.046, -15.619], [2.003, 1.896, -15.628], [3.942, 7.988, -15.571], [0.063, 7.988, -15.571], [6.018, 2.029, -15.555], [6.017, 5.922, -15.553], [2.005, 3.966, -14.399], [6.016, 7.992, -14.375], [6.017, 3.974, -13.714], [2.001, 7.989, -13.704], [0.039, 2.016, -13.106], [0.041, 5.934, -13.108], [3.966, 2.016, -13.095], [3.964, 5.935, -13.098], [6.024, 8.017, -11.691], [2.005, 4.026, -11.43], [6.018, 4.008, -11.339], [2.018, 0.01, -11.313], [6.021, 6.074, -9.997], [6.021, 1.948, -9.994], [2.008, 2.06, -9.917], [2.008, 5.989, -9.91], [8.009, 1.989, -8.531], [4.035, 1.989, -8.529], [4.037, 6.043, -8.528], [8.007, 6.043, -8.529], [4.042, 4.016, -7.115], [8.002, 4.016, -7.116], [4.015, 8.031, -7.084], [-0.0, 8.031, -7.085], [6.022, 0.001, -5.666], [6.023, 4.015, -5.667], [2.007, 0.0, -5.669], [2.007, 4.015, -5.704], [6.022, 6.022, -4.256], [6.022, 2.007, -4.256], [2.007, 6.022, -4.256], [2.007, 2.007, -4.256], [0.0, 6.022, -2.844], [0.0, 2.007, -2.844], [4.015, 6.022, -2.844], [4.015, 2.007, -2.844], [0.0, 0.0, -1.422], [0.0, 4.015, -1.422], [4.015, 0.0, -1.422], [4.015, 4.015, -1.422], [6.022, 0.0, 0.0], [6.022, 4.015, 0.0], [2.007, 0.0, 0.0], [2.007, 4.015, 0.0], [6.022, 6.022, 1.411], [6.022, 2.007, 1.411], [2.007, 6.022, 1.411], [2.007, 2.007, 1.411], [0.0, 6.022, 2.822], [0.0, 2.007, 2.822], [4.015, 6.022, 2.822], [4.015, 2.007, 2.822], [0.0, 0.0, 4.245], [0.0, 4.015, 4.245], [4.015, 0.0, 4.245], [4.015, 4.015, 4.245], [6.022, 0.02, 5.672], [6.022, 4.035, 5.673], [2.007, 0.02, 5.673], [2.007, 4.034, 5.673], [6.02, 2.033, 7.098], [6.02, 6.048, 7.097], [2.005, 6.048, 7.097], [2.005, 2.033, 7.098], [8.026, 6.048, 8.519], [8.026, 2.033, 8.521], [4.012, 6.049, 8.519], [4.012, 2.033, 8.521], [8.026, 8.058, 9.963], [8.024, 4.045, 9.961], [4.01, 8.058, 9.962], [4.012, 4.045, 9.96], [6.017, 0.198, 11.411], [2.003, 0.201, 11.412], [6.017, 4.213, 11.411], [2.003, 4.215, 11.406], [8.02, 1.593, 13.271], [8.02, 5.609, 13.267], [4.006, 1.593, 13.272], [4.006, 5.609, 13.269], [6.012, 7.572, 13.724], [1.997, 7.571, 13.726], [6.012, 3.558, 13.725], [1.997, 3.558, 13.717], [4.005, 7.603, 15.563], [4.003, 3.589, 15.565], [8.022, 3.59, 15.565], [8.019, 7.603, 15.563], [6.012, 5.589, 15.566], [1.997, 5.584, 15.568], [6.012, 1.574, 15.566], [1.997, 1.579, 15.567], [8.018, 1.592, 17.678], [8.018, 5.608, 17.679], [4.005, 1.592, 17.678], [4.005, 5.608, 17.679], [1.997, 3.603, 17.665], [1.997, 7.617, 17.647], [6.012, 3.602, 17.649], [6.012, 7.617, 17.65], [1.996, 1.594, 19.75], [1.996, 5.616, 19.751], [6.011, 1.592, 19.749], [6.011, 5.619, 19.75], [8.01, 3.605, 19.755], [8.014, 7.62, 19.753], [4.012, 3.605, 19.755], [4.008, 7.62, 19.753], [8.007, 1.59, 21.772], [8.007, 5.624, 21.774], [4.015, 1.59, 21.772], [4.015, 5.624, 21.774], [1.996, 3.608, 21.843], [1.996, 7.62, 21.838], [6.011, 3.608, 21.849], [6.011, 7.623, 21.913]]}}], "notes_on_the_results": {"notes": ["in cell 1 the two interfaces together are rich in the semiconductor's anions, as the search could choose among a face's endings and add atoms; a real contact with fewer to draw on could have another barrier", "the search could add or remove atoms at the chemical potentials given, as if from a reservoir, and the interface energy includes what that gained; had the two crystals been their only source, with pure elements left over or the alloy's proportions shifted, the same cells would give 1.19 J/m², or less if those elements reacted in turn", "along (001) this ordered alloy is a stack of pure planes, and the search tried only three of each face's four endings, so which parent compound's layer meets the contact, and a surplus of up to a plane, may come from that limit or from only a slight preference"]}, "run_times": ["structure search with the learned potential PET-MAD, 2 runs (124 to 161 atoms): 606 to 713 s each on 16 vCPUs (AMD EPYC).", "r²SCAN relaxation in our DFT code (124 atoms): 222 s on 16 vCPUs (AMD EPYC).", "r²SCAN single point in our DFT code (124 atoms): 617 s on 16 vCPUs (AMD EPYC)."]}